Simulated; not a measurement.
{"formula": "K3CeAc2S6", "space_group": "C2/m", "property": "band gap", "method": {"name": "HSE06, without phonons or spin–orbit coupling", "program": "dft", "known_error": "We have no test on such magnets, and in our tests on 44 magnetic insulators of 3d metals HSE06 missed the measured gap by 0.7 eV on average."}, "notes": ["Spin–orbit coupling, which is left out, splits a partly filled f shell, and may change this gap markedly.", "Coordinates of k are in the reciprocal axes of the conventional cell.", "The remaining notes are on the crystal's structure and ground state.", "r²SCAN leaves the 4f electron of trivalent Ce at the Fermi level, which can make an insulator a metal. A partly filled 4f shell has several states in r²SCAN, and a calculation can end in one that is up to 0.1 eV per atom above the lowest.", "r²SCAN+rVV10 can choose the wrong magnetic order, or give one to a crystal that really has none."], "caution": "The crystal's structure or ground state is in some doubt; see the notes after the results.", "structure": {"cell": {"a": 7.529, "b": 13.043, "c": 7.698, "beta": 109.04}, "sites": [["K", "2a", 0, 0, 0], ["K", "4g", 0, 0.3335, 0], ["Ce", "2d", 0, 0.5, 0.5], ["Ac", "4h", 0, 0.1667, 0.5], ["S", "4i", 0.2485, 0, 0.7148], ["S", "8j", 0.2336, 0.3383, 0.7158]], "relaxed_in": "r²SCAN+rVV10", "starting_structure": "a calculated one from the Alexandria database"}, "values": {"band_gap_eV": 3.23, "gap_type": "direct", "valence_top_at": "zone-boundary point k = (0, 1, 0)", "conduction_bottom_at": "zone-boundary point k = (0, 1, 0)", "least_direct_gap_eV": 3.23, "band_gap_with_spin_orbit_eV": null}, "ground_state": {"method": "r²SCAN+rVV10", "program": "dft", "energy_above_hull_meV_per_atom": 4, "band_gap_eV": 1.06, "band_gap_with_spin_orbit_eV": 1.01, "magnetic_order": "ferromagnetic", "kind_of_order_is_decided_in_this_method": false}, "notes_on_the_results": {"notes": ["Both edges belong to the majority spin.", "HSE06 with spin–orbit coupling isn't set up here for magnets. The change that the coupling makes in r²SCAN+rVV10 would leave a gap of 3.18 eV, but what it does to this partly filled shell there needn't hold in HSE06.", "The remaining notes are on the crystal's structure and ground state.", "The magnetic order is undecided, since the lowest states are too close to rank with confidence. The spins lie 7.5 Å or more apart and hardly couple, so they would be paramagnetic at all but the lowest temperatures."]}, "run_times": {"this_property": ["HSE06 single point with band energies (12 atoms, 3×3×3 k-mesh, bands at 6 k-points, spin-polarised): 6.9 min on 32 vCPUs (Intel Xeon)."]}}